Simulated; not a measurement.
{"formula": "ScPdPtAl", "space_group": "F-43m", "property": "orbital make-up of the electronic states", "method": {"name": "r²SCAN, with Löwdin's projections of the states", "program": "our DFT code", "known_error": "In our tests on 61 crystals, our DFT code and VASP agreed within 0.05 eV on a centre and 1 point on a share nine times in ten, but another choice of orbitals often changes a share by 10 to 60% of itself, and typically moves a centre by 0.1 eV, or by 0.3 for an early metal's d and 0.7 for a metal's p."}, "notes": ["Our DFT code projects the states on free atoms' orbitals, made orthogonal by Löwdin's method, and our own script averages over energy, so counts and shares are approximate.", "A shell's centre is the mean energy of the middle 80% of its filled states, over all its element's atoms, and its marks are the means around their 10% and 90% points. Its count includes its share of the bonds, so a formally empty shell has one too.", "Energies are from the Fermi level, and states are counted down to −12 eV, or −17 for Sc 3d and Al 3p. A shell may have gaps between its marks, so its centre is a mean and needn't be a level. Weight in a distant band can pull a mark far out, and the centre too.", "Densities of states are of both spins, and are converged to about 5%, except beside narrow peaks and in dips. Those at the Fermi level are averaged over about 0.1 eV, so beside a steep edge they take in its tail.", "The rest of the states lies in shells that aren't named, such as most elements' outer s, or in no orbital, as between the atoms. Most metals' empty p shells aren't projected on, so their neighbours' counts and shares take in part of that weight.", "The d shell of Sc is wide enough to take in part of the neighbours' states, so its weight in the filled states and at the Fermi level can be too high.", "These states are calculated without spin–orbit coupling, which would split Pt 5d."], "values": {"filled_shells": {"Sc 3d": {"electrons_per_atom": 1.8, "centre_eV": -3.09, "lower_mark_eV": -5.9, "upper_mark_eV": -0.4}, "Pd 4d": {"electrons_per_atom": 9.3, "centre_eV": -3.66, "lower_mark_eV": -5.2, "upper_mark_eV": -2.1}, "Pt 5d": {"electrons_per_atom": 9.0, "centre_eV": -3.95, "lower_mark_eV": -5.3, "upper_mark_eV": -2.3}, "Al 3p": {"electrons_per_atom": 2.4, "centre_eV": -3.59, "lower_mark_eV": -6.2, "upper_mark_eV": -0.5}}, "states_at_the_fermi_level_per_eV_per_atom": 0.44, "mean_states_per_eV_per_atom_in_ranges_from_the_fermi_level": {"−1.5 to 0 eV": 0.41, "−0.3 to 0 eV": 0.47, "0 to 0.3 eV": 0.42, "0 to 1.5 eV": 0.42}, "shares_at_the_fermi_level_percent": {"Sc 3d": 29, "Al 3p": 25, "Pt 5d": 15, "Pd 4d": 15, "the rest": 16}, "states_at_the_fermi_level_per_eV_per_atom_of_its_element": {"Sc 3d": 0.51, "Pd 4d": 0.26, "Pt 5d": 0.27, "Al 3p": 0.44}}, "structure": {"cell": {"a": 6.341}, "sites": [["Sc", "4a", 0, 0, 0], ["Pd", "4c", 0.25, 0.25, 0.25], ["Pt", "4d", 0.75, 0.75, 0.75], ["Al", "4b", 0.5, 0.5, 0.5]], "relaxed_in": "r²SCAN", "starting_structure": "a calculated one from the Open Quantum Materials Database"}, "ground_state": {"method": "r²SCAN", "program": "our DFT code", "energy_above_hull_meV_per_atom": 21, "magnetic_order": "none"}, "notes_on_the_results": {"notes": ["Within 1.5 eV of the Fermi level the density of states, per eV and atom and averaged over about 0.1 eV, is highest (0.58) at −0.85 eV. It stays above half of that from −1.08 to +1.28 eV. Within 1.5 eV of the Fermi level it is lowest (0.19) at −1.30 eV."]}, "run_times": {"this_property": ["Our DFT code, r²SCAN single point with density of states (4 atoms, 10×10×10 k-mesh, 18×18×18 k-mesh for the density of states): 20 s on 4 vCPUs (AMD EPYC)."]}}